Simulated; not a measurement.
{"formula": "Sn4AsTe7", "space_group": "P-3m1", "property": "optical response and colour of a metal", "method": {"name": "r²SCAN+rVV10", "program": "dft", "known_error": "In our tests on 21 metals, its reflectance near 633 nm missed the measured one by 4 percentage points in the median, but by 19 to 28 in copper, TiN and AuAl₂, and in an earlier test by 38 in VN."}, "notes": ["The spectrum is that of independent particles, without local fields or spin–orbit coupling. The free electrons' damping isn't calculated, but taken as 0.1 eV. The transitions between bands are smeared by 0.1 eV, and their lifetimes, which would smooth peaks and dips, are left out.", "A reflectance is a flat surface's at normal incidence, and the colour is that of its mirror reflection in daylight. They and ε are means over polarisations. The film is free-standing and has that mean ε, and the sunlight is AM1.5G. The sphere is far smaller than the wavelength, and a value for a range is a mean over photon energy. The dip is the lowest clear local minimum from 390 to 750 nm, and its place is only rough.", "Local fields would change ε most for light polarised perpendicular to its layers.", "The lowest plasmon is taken as the first energy at which ε₁ rises through zero with an ε₂ under 2, or under 5 if that zero is sharp. The strongest peak of energy loss can lie far higher. Over 8 eV ε₁ often grazes zero, so the plasmon can be many eV wide, and another zero could have counted. Its energy hasn't been tested against measurement."], "values": {"unscreened_plasma_energy_of_free_electrons_eV": 2.69, "least_unscreened_plasma_energy_over_polarisations_eV": 2.02, "polarisation_of_plasmon_and_onset": "across c", "lowest_plasmon_eV": 15.82, "interband_onset_eV": null, "reflectance_percent": {"450 nm": 58, "550 nm": 59, "633 nm": 61, "650 nm": 60}, "permittivity_at_633_nm": {"ε1": 3.8, "ε2": 35}, "dip_in_reflectance": {"wavelength_nm": 510, "reflectance_percent": 56}, "interband_ε2": {"0.5 eV": 64, "0.75 eV": 25, "1 eV": 14, "1.25 eV": 14, "1.5 eV": 23, "2 eV": 34, "3 eV": 22, "5 eV": 4.8}, "colour_CIELAB": {"L*": 81, "a*": 2, "b*": 1, "C*": 2}, "sunlight_absorbed_by_an_opaque_piece_percent": 43, "daylight_through_a_10_nm_film_percent": 16, "width_of_hyperbolic_range_eV": 0.0, "absorption_of_a_small_sphere_in_water_um2_per_um3": {"400 to 700 nm": 11, "700 to 1350 nm": 3.9}, "mean_interband_ε2_from_800_to_2500_nm": 23}, "structure": {"cell": {"a": 4.219, "c": 24.16}, "sites": [["Sn", "2d", "1/3", "2/3", 0.1571], ["Sn", "2d", "1/3", "2/3", 0.4187], ["As", "1a", 0, 0, 0], ["Te", "1b", 0, 0, 0.5], ["Te", "2c", 0, 0, 0.2253], ["Te", "2d", "1/3", "2/3", 0.6502], ["Te", "2d", "1/3", "2/3", 0.9322]], "relaxed_in": "r²SCAN+rVV10", "starting_structure": "a guess, made by putting other elements into another crystal's structure, and relaxing or resizing it with learned potentials"}, "ground_state": {"method": "r²SCAN+rVV10", "program": "dft", "energy_above_hull_meV_per_atom": 8, "magnetic_order": "none"}, "notes_on_the_results": {"notes": ["The free electrons' plasma energy is 2.69 eV (3.0 across c and 2.0 along c). The plasmon is given for light polarised across c, where the crystal conducts best. That polarisation's ε₁ first rises through zero at 1.00 eV, but with an ε₂ of 14 that is too damped to count as a plasmon. The lowest zero that is sharp, or has little loss, is the plasmon at 15.82 eV.", "Up to 8 eV, the mean ε₂ of the transitions between bands has local peaks of 36 at 1.8 eV and 5.3 at 7.0 eV. For light polarised across c, the ε₂ of the transitions between bands is already over 1 at 0.3 eV, the lowest energy that is looked at, so no onset is given. A clear window, in which it stays under 1 just above the plasmon, is looked for only where the plasmon lies under 5 eV.", "At 633 nm, depending on the polarisation, it reflects 60% across c and 63% along c, a contrast of 3 points.", "Between 0.5 and 5 eV, a small sphere of it in water absorbs with its most prominent peak at 0.99 eV, where its cross-section for each volume is 6.1 μm² per μm³ and ε is −0.47 + 14i for the polarisation that absorbs most. By 5 eV that cross-section has risen further, to 112. The sphere's plasmon needs ε₁ near −3.5 and a small ε₂.", "From 2.43 eV to 2.73 eV, ε₁ is negative for one polarisation and positive for another, and that is the widest of several such stretches. But to count as hyperbolic it has to be larger in size than ε₂ in both, and no such range is 0.05 eV wide. Within that stretch it comes nearest at 2.52 eV, where ε is −2.2 + 22i across c and 1.2 + 25i along c."]}, "run_times": {"this_property": ["r²SCAN+rVV10 single point with independent-particle optics (12 atoms, 200 k-points, 193 bands, k·p interpolation between the k-points): 55 s on 16 vCPUs (AMD EPYC)."]}}